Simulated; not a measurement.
{"formula": "CuZnPdO4", "space_group": "Imma", "property": "band gap", "method": {"name": "HSE06, without phonons or spin–orbit coupling", "program": "dft", "known_error": "In our tests on nine magnetic oxides of copper, HSE06's gap was always wider than the measured one, by 1.4 eV on average."}, "notes": ["Whether the gap is direct is judged in the zone of the magnetic cell, which is twice as large as the crystal's primitive cell and folds its bands.", "The remaining notes are on the crystal's structure and ground state.", "r²SCAN binds monovalent Cu in oxides too weakly against divalent Cu and the metal, by about 0.1 eV for each Cu atom in our test against measurement. So it makes Cu₂O unstable against CuO and Cu, though the real one is stable.", "r²SCAN can choose the wrong magnetic order, or give one to a crystal that really has none."], "values": {"band_gap_eV": 1.95, "gap_type": "indirect", "least_direct_gap_eV": 2.15, "sizes_of_the_largest_moments_within_atomic_spheres_μB": {"Cu": 0.75, "O": 0.12}}, "structure": {"cell": {"a": 5.684, "b": 5.952, "c": 9.02}, "sites": [["Cu", "4c", 0.25, 0.25, 0.25], ["Zn", "4e", 0, 0.25, 0.6577], ["Pd", "4a", 0, 0, 0], ["O", "8h", 0, 0.0277, 0.2226], ["O", "8i", 0.2358, 0.25, 0.9856]], "relaxed_in": "r²SCAN", "starting_structure": "a calculated one from the Alexandria database"}, "ground_state": {"method": "r²SCAN", "program": "dft", "energy_above_hull_meV_per_atom": 1, "band_gap_eV": 0.33, "magnetic_order": "antiferromagnetic"}, "run_times": {"this_property": ["HSE06 single point with band energies (28 atoms, 30 k-points, bands at 6 k-points, spin-polarised): 3.0 min on 16 vCPUs (AMD EPYC)."]}}